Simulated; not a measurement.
{"formula": "Ag2GaSnS4", "space_group": "I-4", "property": "Mössbauer parameters", "of": {"nucleus": "119Sn"}, "method": {"name": "r²SCAN", "program": "dft", "known_error": "In our tests its isomer shifts missed 27 measured ones by 0.12 mm/s on average, and its splittings were typically a quarter off, and too large for tin(II)."}, "notes": ["The parameters are for atoms at rest. Velocities are for the γ ray of 23.87 keV. The splitting has the sign of eQVzz, for the excited level's tabulated quadrupole moment Q of −132 mb (Stone, IAEA, INDC(NDS)-0833, 2021).", "The hyperfine field rests on the calculated magnetic order, leaves out its orbital and dipolar parts, and isn't given as a value. At Sb in Pd₂MnSb it was 15% too large (Phys. Rev. C 13, OSTI 7362589).", "The isomer shift is against CaSnO₃ or SnO₂, from the density at the nucleus by a straight line that is fitted to the measured shifts of 27 sites. How well it ranks similar crystals hasn't been tested.", "Spin–orbit coupling is left out, which can move the gradients at and beside Sn. In our tests it moved some heavy elements' by next to nothing, and Bi's in Bi₂Se₃ by over half.", "The gradients are those of the magnetic state, whose order, uneven filling of the orbitals or slight distortion can give a site a gradient or an asymmetry that the structure's symmetry forbids."], "caution": "The crystal's structure or ground state is in some doubt; see the notes after the results.", "structure": {"cell": {"a": 5.821, "c": 11.315}, "sites": [["Ag", "2a", 0, 0, 0], ["Ag", "2c", 0, 0.5, 0.25], ["Ga", "2b", 0, 0, 0.5], ["Sn", "2d", 0, 0.5, 0.75], ["S", "8g", 0.2254, 0.234, 0.3854]], "relaxed_in": "r²SCAN", "starting_structure": "a calculated one from the Alexandria database"}, "values": {"sites": {"Sn": {"isomer_shift_mm_per_s": 2.92, "quadrupole_splitting_mm_per_s": 0.2, "Vzz_1e21_V_per_m2": -2.36, "asymmetry": 0, "Vzz_axis": "along c", "contact_hyperfine_field_T": null}}}, "ground_state": {"method": "r²SCAN", "program": "dft", "energy_above_hull_meV_per_atom": 95, "magnetic_order": "ferromagnetic", "kind_of_order_is_decided_in_this_method": false}, "notes_on_the_results": {"notes": ["At Sn the calculation gives a contact hyperfine field of +396.6 T, counted as positive along the crystal's net spin moment.", "By Löwdin's projections, Sn's valence shell holds 1.61 s and 1.73 p electrons, of which the p orbital along the axis of Vzz holds 0.59 electrons, and the two across it 0.57 each on average. These counts move charge from anions to cations, so they compare only between sites with like neighbours, and to about 0.03 electron. In our tests an imbalance of under 0.2 electron followed the gradient poorly. In a few test crystals an s electron was worth about +3.6 mm/s of shift, and a p electron −0.4.", "The remaining notes are on the crystal's structure and ground state.", "The magnetic order is undecided, since no order with opposed spins was tried. DFT often gives a metal weak moments that the real one lacks, so this one's may not be real."]}, "run_times": {"this_property": ["r²SCAN single point with electric field gradients, 2 runs (8 atoms, spin-polarised): 66 s (972 k-points) and 1.7 min (2,000 k-points) on 16 vCPUs (AMD EPYC).", "r²SCAN single point (8 atoms, 432 k-points, spin-polarised): 42 s on 16 vCPUs (Intel Xeon).", "Together these used 55 vCPU-minutes."]}}